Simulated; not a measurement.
{"formula": "ScInCl4", "space_group": "Pbcn", "property": "relaxed structure and formation energy", "method": {"name": "r²SCAN+rVV10", "program": "dft"}, "notes": ["A learned potential took the relaxation's first steps, and DFT finished it. No distortion of lower symmetry was looked for, except any that an order of spins or orbitals brings, so the crystal may be unstable against one.", "The hull is built from a list of measured and predicted phases of these elements, in the same method. Most of those were relaxed by a learned potential and then loosely by DFT, which in a few left the potential's cell as it was.", "In our tests the cohesive energies of 22 transition metals missed by 0.4 eV per atom on average, and a compound carries its elements' errors in proportion.", "A label such as Cl1 counts that element's sites, in the structure's order.", "Our list of phases has no other structure of this formula, so none was compared.", "The gap of a halide in r²SCAN+rVV10 is typically 25 to 35% too narrow, by our tests."], "structure": {"cell": {"a": 7.387, "b": 15.811, "c": 6.329}, "sites": [["Sc", "4c", 0, 0.0691, 0.25], ["In", "4c", 0, 0.3283, 0.25], ["Cl", "8d", 0.1877, 0.0475, 0.5733], ["Cl", "8d", 0.2068, 0.1761, 0.1206]], "relaxed_in": "r²SCAN+rVV10", "before_relaxation": {"source": "a guess, made by putting other elements into another crystal's structure, and relaxing or resizing it with learned potentials", "space_group": "Pbcn", "cell": {"a": 7.609, "b": 16.107, "c": 6.452}, "sites": [["Sc", "4c", 0, 0.0649, 0.25], ["In", "4c", 0, 0.3191, 0.25], ["Cl", "8d", 0.1825, 0.0478, 0.5701], ["Cl", "8d", 0.1979, 0.1709, 0.1159]]}}, "values": {"formation_energy_eV_per_atom": -1.985, "energy_above_hull_meV_per_atom": 28, "cohesive_energy_eV_per_atom": 4.0, "band_gap_eV": 2.7, "gap_is_direct": false, "least_direct_gap_eV": 2.77, "density_g_per_cm3": 2.71, "volume_Å3_per_atom": 30.8, "magnetic_order": "none", "dimensions_of_bonding": 3, "is_polar": false, "nearest_neighbours_Å": {"Sc–Cl": 2.42, "In–Cl": 2.97}, "neighbours": {"Sc": "6 Cl (2 at 2.42, 2 at 2.50 and 2 at 2.56 Å) [ScCl₆ octahedron, angles 81 to 100°]", "In": "6 Cl (2 at 2.97, 2 at 3.19 and 2 at 3.23 Å) [InCl₆ octahedron, angles 72 to 105°]", "Cl1": "2 Sc at 2.50 and 2.56 Å (99° apart) and 1 In at 3.23 Å", "Cl2": "1 Sc at 2.42 Å and 2 In at 2.97 and 3.19 Å"}, "shortest_distances_of_other_pairs_Å": {"Sc–Sc": 3.85}, "lowest_mixture_of_other_formulas": [{"formula": "ScIn3Cl6", "space_group": "C2/c", "share_of_atoms": 0.556, "formation_energy_eV_per_atom": -1.614, "structure_is_by_analogy": true}, {"formula": "ScCl3", "space_group": "R-3", "share_of_atoms": 0.444, "formation_energy_eV_per_atom": -2.51, "structure_is_from": "the Materials Project"}], "energy_above_that_mixture_meV_per_atom": 28}, "notes_on_the_results": {"notes": ["Through its 6 Cl, Sc shares edges with 2 Sc and 1 In, and corners with 6 In. Through its 6 Cl, In shares an edge with 1 Sc, and corners with 6 Sc and 4 In (In–Cl–In 125°).", "The formation energy is relative to hcp Sc (ferromagnetic in r²SCAN+rVV10, unlike the real metal; the moments lower that metal by about 40 meV per Sc atom), fcc In and Cl₂ molecules.", "No moments survive from a start with parallel spins.", "The band gap is indirect, from a point near k = (0.33, 0, 0) to a point near k = (0.33, 0.08, 0.5). The least direct gap lies at a point near k = (0.33, 0, 0). Here k is in the reciprocal axes of the conventional cell."], "on_the_method": {"known_error": "On compounds with a large volume per atom in our tests, it missed measured formation enthalpies by 0.06 eV per atom and volumes by 1.7% on average. Its competing phases and elements may have used any of our builds. Put on one zero, their energies agreed within 0.13 meV per atom in nine of ten, but about one magnetic run in fifty ended in another state."}}, "run_times": {"relaxation_and_ground_state": ["The learned potential PET-MAD, first guess at the structure, which DFT may not use (24 atoms): 10 s on 4 vCPUs (AMD EPYC).", "r²SCAN+rVV10 single point (24 atoms, 12 k-points, spin-polarised): 77 s on 4 vCPUs (Intel Xeon).", "r²SCAN+rVV10 relaxation, 2 runs (24 atoms): 20 s (12 k-points, 9 steps) and 21 s (60 k-points, 2 steps) on 16 vCPUs (Intel Xeon).", "r²SCAN+rVV10 single point with band energies, 3 runs (24 atoms, 18 k-points): from 14 s (bands at 17 k-points) to 20 s (bands at 31 k-points) on 16 vCPUs (Intel Xeon), summing to 49 s.", "Together these used 30 vCPU-minutes."]}}